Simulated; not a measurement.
{"fragment": "COH", "formula": "CHO", "face": "NiSi₂(111)", "about": "Part of a network of reactions for the thermal atomic layer deposition of NiSi2 on itself. The slab was cut from the crystal at rev-vdW-DF2's lattice (a = 5.437 Å), and is 10.9 Å thick, with its lowest 50% of atoms held and Si outermost. In rev-vdW-DF2 it had the lowest surface energy of 18 endings of 9 low-index faces that aren't polar, each in its smallest cell, at chemical potentials midway between those of the film's equilibria with its two neighbouring solids. In rev-vdW-DF2's tests of this slab with Cl, CO and an adatom, a finer k-mesh than the energies' moved an energy of adsorption by up to 0.02 eV (2.5%), a wider cell (where the site was the same) by 0.009 eV (1.1%), and more held layers by 0.01 eV (1.2%), where the percentages are of those energies' mean size.", "method": "Plane-wave PAW DFT. rev-vdW-DF2 made the structures and vibrations, from starts that learned potentials proposed, and r²SCAN+rVV10, optB88-vdW and RPBE are single points on those structures. optB88-vdW is close kin to rev-vdW-DF2, so their agreement shows little, and RPBE has no dispersion, so it binds large fragments too weakly. A star marks what is adsorbed. Each fragment is alone in its cell on a clean face, where a film that grows is crowded and rough. Energies are electronic, with no zero-point energy unless they say so. The slab is Ni36Si72, with its lowest 54 atoms held, in a cell of 1.15 nm² by 27.5 Å, with a dipole correction. Its k-mesh is 2×2 shifted for structures and 3×3 shifted for energies, which are extrapolated from a Gaussian smearing of 0.2 eV. Each energy had a search for lower electronic states. rev-vdW-DF2's also tested for a magnet, and the other methods have spin only where it found one. Free molecules and solids were relaxed in rev-vdW-DF2 too, in cells and meshes of their own, and each method has one cutoff for them and the slab. Atoms count as bonded within 1.22 times the sum of their covalent radii plus 0.1 Å, and hollows of different stacking aren't told apart. Wavenumbers are with the slab held still, so by the reduced mass the stretch of a bond to one of its atoms is too low, by up to about half where that atom is much the lighter.", "search": "The learned potential PET-MAD relaxed 40 starts, which were made by docking it at random sites. It then tried 16 changes to the lowest. Another learned potential relaxed 48 more starts. DFT relaxed 3 of the proposed structures.", "known_errors": ["Against 9 binding energies of H, O and small molecules on Ru, Rh and Ir, derived from measurements, the mean absolute error was 0.33 eV (29% of the mean size) in rev-vdW-DF2, 0.49 (43%) in r²SCAN+rVV10, 0.33 (29%) in optB88-vdW and 0.29 (25%) in RPBE. In rev-vdW-DF2, all of them were too strong. RPBE's error is mostly that of NH₃ and two alkanes, which it binds too weakly or not at all. In rev-vdW-DF2, 7 differences between them of over 0.2 eV (0.61 on average) were 25% off, and 100% had the right sign. So rev-vdW-DF2 missed our pass mark (0.2 eV and 25%, with differences under 50% off and 85% right in sign). Trends between faces are barely tested. No measured case had a halogen, a precursor or a large ligand, or was on Mo or a compound.", "A random 75 early fragments were searched again, about three times as hard and from another seed. In rev-vdW-DF2 that found a state over 0.1 eV lower (3% of a mean formation energy) in 6 of them, by at most 0.8 eV. The larger ones among them had had about 50 to 65 starts on PET-MAD, where later ones have 112."], "first_starts_that_became_something_else_on_PET-MAD": {"CO* + H*": 9}, "formation_energy_eV": {"reaction": "CH4(g) + H2O(g) → COH* + 2.5 H2(g)", "rev-vdW-DF2": 2.87, "r²SCAN+rVV10": 3.21, "optB88-vdW": 2.78, "RPBE": 3.35, "range": "0.57 eV, 19% of their mean size (0.43 eV without RPBE)", "signs": "agree"}, "in_rev-vdW-DF2": {"bonded": "C to 1 Ni and 2 Si", "bonds_to_the_slab_Å": {"C1–Si(s)": [1.93, 1.94], "C1–Ni(s)": [2.18]}, "own_bonds_Å": {"C1–O2": 1.37, "O2–H3": 0.98}, "bader_charge_e": -1.25, "bader_charges_e": {"C1": -0.74, "O2": -1.06, "H3": 0.55}, "work_function_eV": {"clean": 4.74, "with_it": 4.66}, "d_band_centre_of_the_bonded_atoms_when_clean_eV": -2.67, "largest_move_of_a_slab_atom_Å": 0.34, "wavenumbers_cm-1": "113 200 338 340 380 571 1058 1236 3587", "poses_and_their_eV_above_it_on_the_structures_mesh": [["C to 1 Ni and 2 Si", 0.0], ["C to 1 Ni and 2 Si", 0.03], ["C to 1 Ni and 1 Si", 0.36]], "structure_Å": "C1 0.00 0.00 1.11; O2 0.56 -0.42 2.29; H3 1.23 0.22 2.60; Ni(s) 0.78 -0.45 -0.87; Si(s) -1.18 -1.23 0.20; Si(s) 0.47 1.64 0.19"}, "run_times": ["a search for a fragment's poses with the learned potential PET-MAD (111 atoms): 274 s on 16 vCPUs (AMD EPYC).", "relaxations with a learned potential, and not DFT (111 atoms): 3 s on one shared H100.", "rev-vdW-DF2 relaxation of a slab, 4 runs (108 to 111 atoms): 33 to 190 s each on 16 vCPUs (AMD EPYC).", "rev-vdW-DF2 single point on a slab, with a search for lower electronic states, 3 runs (108 to 111 atoms): 26 to 416 s each on 16 vCPUs (AMD EPYC, Intel Xeon).", "r²SCAN+rVV10 single point on a slab, with a search for lower electronic states, 2 runs (108 to 111 atoms): 128 to 227 s each on 16 vCPUs (AMD EPYC).", "optB88-vdW single point on a slab, with a search for lower electronic states, 2 runs (108 to 111 atoms): 47 to 55 s each on 16 vCPUs (AMD EPYC).", "RPBE single point on a slab, with a search for lower electronic states, 2 runs (108 to 111 atoms): 42 to 45 s each on 16 vCPUs (AMD EPYC).", "rev-vdW-DF2 force constants of an adsorbate by finite differences in the DFT code (111 atoms): 515 s on 16 vCPUs (AMD EPYC)."]}